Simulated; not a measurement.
{"formula": "Ba2Cu2FeF11", "space_group": "P3_2", "property": "refractive index and optical absorption", "method": {"name": "r²SCAN+U by independent particles, moved to HSE06's gap, without excitons, local fields, phonons or spin–orbit coupling", "program": "dft", "known_error": "We have no test on magnets, and in our tests on 54 other crystals with direct gaps over 1.2 eV, it missed the refractive index measured below the gap by 3% on average."}, "notes": ["The onsets share the error of HSE06's gap. In our tests on 44 magnetic insulators of 3d metals, HSE06 missed the measured gap, mostly an edge of absorption, by 0.7 eV on average, and was usually too wide.", "The remaining notes are on the crystal's structure and ground state.", "r²SCAN+U can choose the wrong magnetic order, or give one to a crystal that really has none."], "caution": "Some of these results are doubtful; see the notes after them.", "values": {"refractive_index_at_long_wavelengths": 1.53, "electronic_permittivity": 2.34, "refractive_index_at_589_nm": 1.54, "refractive_index_at_589_nm_by_polarisation": {"across c": 1.55, "along c": 1.53}, "birefringence_at_long_wavelengths": 0.014, "birefringence_at_589_nm": 0.015, "abbe_number": 67, "onset_of_direct_absorption_at_1_per_μm_eV": 4.84, "onset_above_band_gap_eV": 0.0, "onset_of_direct_absorption_at_10_per_μm_eV": 5.6, "direct_absorption_at_589_nm_per_μm": 0, "efficiency_of_an_ideal_solar_cell_0.5_μm_thick_by_direct_absorption_percent": 0.0}, "structure": {"cell": {"a": 7.424, "c": 14.049}, "sites": [["Ba", "3a", -0.0014, 0.1649, 0], ["Ba", "3a", 0.5236, 0.2089, 0.8068], ["Cu", "3a", 0.0953, 0.4548, 0.7544], ["Cu", "3a", 0.3279, 0.3115, 0.5839], ["Fe", "3a", 0.167, 0.5082, 0.2683], ["F", "3a", 0.0277, 0.3931, 0.1517], ["F", "3a", 0.0493, 0.1755, 0.5438], ["F", "3a", 0.0595, 0.6107, 0.59], ["F", "3a", 0.0823, 0.7481, 0.0475], ["F", "3a", 0.2024, 0.5359, 0.9025], ["F", "3a", 0.2446, 0.0051, 0.6605], ["F", "3a", 0.2685, 0.5939, 0.3997], ["F", "3a", 0.3029, 0.1146, 0.1264], ["F", "3a", 0.4178, 0.3718, 0.9643], ["F", "3a", 0.4286, 0.3497, 0.4518], ["F", "3a", 0.5892, 0.1927, 0.2939]], "relaxed_in": "r²SCAN+U (U = 2.5 eV on Fe)", "starting_structure": "a guess, made by putting other elements into another crystal's structure, and relaxing or resizing it with learned potentials"}, "ground_state": {"method": "r²SCAN+U", "program": "dft", "energy_above_hull_meV_per_atom": 1, "magnetic_order": "antiferromagnetic"}, "notes_on_the_results": {"notes": ["Every transition is moved up by 3.06 eV, which makes the least direct gap 4.84 eV, as in HSE06. That is also its band gap.", "The transition across r²SCAN+U's least direct gap is forbidden or nearly so: its Kane energy 2|p|²/m is under 0.01 eV. No transition at that point up to 3.0 eV higher has a mean Kane energy of 1 eV.", "Some polarisation reaches 1 per μm at 4.84 eV, and at 5.00 eV all of them do, a spread of 0.16 eV. By axis, it is first reached at 4.84 eV across c and 5.00 eV along c. In between, the strongest absorption falls back to 0.01 per μm, at 4.94 eV.", "Up to 12 eV, the mean ε₂, smoothed by 0.1 eV, has 5 peaks, of which the lowest in energy and the most prominent are 0.69 at 5.7 eV, 0.27 at 6.6 eV, 1.4 at 8.5 eV and 0.95 at 9.3 eV.", "The shift exceeds the gap that it corrects, so the strength of the absorption near the edge is uncertain. Where that absorption is strong, the index is uncertain too, even at long wavelengths. In a magnet one shift for all transitions is crude, and those within an ion's own shell, which colour many such crystals, are missing.", "The remaining notes are on the crystal's structure and ground state.", "The crystal has moments on Cu, which has no U, and in our tests on such compounds the gap in r²SCAN+U was typically a third of HSE06's."]}, "run_times": {"this_property": ["HSE06 single point with band energies (96 atoms, 9 k-points, bands at 1 k-point, spin-polarised): 3.8 min on 32 vCPUs (AMD EPYC).", "r²SCAN+U single point with independent-particle optics (96 atoms, 36 k-points, 828 bands, k·p interpolation between the k-points, spin-polarised): 7.2 min on 16 vCPUs (AMD EPYC).", "r²SCAN+U single point with independent-particle optics (96 atoms, 36 k-points, 1 k-point for the optics, 224 empty bands, spin-polarised): 23 min on 16 vCPUs (Intel Xeon).", "Together these used 9.9 vCPU-hours."]}}